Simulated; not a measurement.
{"material": "amorphous Sn₃₈In₃₅Si₂₇ oxide", "nominal_atomic_percent": {"In": 12.39, "O": 64.6, "Si": 9.56, "Sn": 13.45}, "how_its_cells_were_made": "The learned potential PET-MAD-S 1.6 cooled 6 melts of about 98 atoms (starting temperature 3500 to 4300 K) at 77 to 95 K/ps, with its pressure corrected to DFT's, to 45% of their starting temperature, and then to 300 K in a few ps. VASP, in r²SCAN+rVV10 without spin, then relaxed each glass's atoms and volume at 0 K. Springs kept the hot anions from pairing. So fast a quench leaves more disorder than a real glass has, and the composition may really crystallise or unmix.", "cell": "Number 5 of 6. One cell's values scatter about the glass's.", "atoms_in_the_cell": {"In": 12, "O": 62, "Si": 9, "Sn": 13}, "structure": {"method": "A learned potential's quench, last relaxed in r²SCAN+rVV10 by our DFT code.", "cubic_cell_side_angstrom": 10.669, "positions_angstrom": {"In": [[9.98, 6.44, 2.72], [8.3, 7.88, 7.33], [1.51, 3.71, 3.51], [3.71, 1.14, 9.16], [1.62, 0.82, 1.25], [8.68, 2.05, 0.5], [4.39, 7.21, 0.93], [0.17, 9.22, 5.88], [0.52, 2.98, 6.76], [8.41, 0.82, 7.79], [1.17, 5.99, 8.24], [6.0, 7.33, 4.89]], "O": [[0.45, 4.81, 1.99], [9.57, 9.48, 7.57], [1.84, 5.77, 4.32], [6.86, 3.59, 4.76], [7.99, 2.44, 9.17], [3.9, 2.79, 10.51], [2.47, 2.44, 2.19], [8.95, 7.56, 1.28], [8.67, 9.59, 2.95], [9.24, 0.23, 9.85], [7.98, 8.19, 5.13], [4.41, 4.59, 8.71], [7.78, 8.53, 9.87], [8.22, 5.13, 2.8], [2.8, 2.22, 7.68], [0.07, 2.45, 0.42], [8.88, 0.06, 5.21], [9.06, 3.36, 6.42], [5.0, 1.17, 1.88], [10.47, 4.18, 8.62], [6.61, 4.24, 7.38], [7.43, 0.26, 1.04], [2.68, 9.91, 2.05], [10.51, 2.55, 4.31], [0.9, 7.66, 1.85], [1.51, 9.65, 7.52], [6.43, 10.17, 4.34], [0.7, 10.3, 4.15], [3.89, 0.7, 5.79], [6.92, 9.83, 7.61], [4.29, 9.95, 8.18], [8.57, 2.18, 2.73], [1.13, 4.97, 6.45], [2.01, 4.55, 9.71], [4.3, 6.08, 5.46], [5.58, 0.51, 9.99], [5.81, 6.14, 3.28], [3.96, 5.1, 0.75], [2.13, 2.68, 5.3], [4.86, 8.76, 5.9], [6.53, 6.86, 6.83], [0.33, 6.47, 10.18], [4.65, 3.2, 6.03], [0.13, 7.57, 4.31], [8.78, 4.64, 0.0], [2.21, 8.45, 5.28], [10.33, 0.19, 1.61], [0.22, 8.98, 10.36], [3.66, 4.39, 3.38], [5.43, 9.19, 0.78], [6.18, 3.75, 1.92], [1.94, 0.48, 9.93], [3.05, 6.96, 7.73], [8.43, 6.17, 8.54], [9.98, 5.26, 4.61], [10.65, 7.1, 6.72], [6.66, 1.62, 6.64], [10.49, 1.24, 7.61], [3.51, 7.23, 3.03], [5.33, 7.29, 9.33], [2.68, 7.73, 10.52], [6.49, 6.19, 0.9]], "Si": [[5.8, 0.16, 0.95], [1.15, 7.73, 0.24], [3.49, 5.88, 4.05], [6.26, 3.19, 6.2], [0.5, 6.15, 5.37], [3.57, 4.34, 10.05], [7.95, 9.64, 4.38], [6.68, 5.25, 2.26], [3.38, 2.2, 6.17]], "Sn": [[0.35, 10.46, 8.92], [8.76, 3.65, 4.25], [8.48, 4.13, 8.24], [9.85, 0.76, 3.49], [5.88, 9.2, 9.32], [1.89, 8.69, 3.33], [8.99, 9.54, 0.75], [4.92, 6.1, 7.64], [4.34, 3.1, 1.88], [5.65, 10.58, 6.13], [3.17, 8.79, 6.95], [8.09, 6.55, 10.46], [0.2, 4.36, 0.03]]}}, "density": {"method": "The volume that VASP's r²SCAN+rVV10 gave after the learned potential's quench.", "known_error": "It was 4% from the measured density (root mean square) in 45 oxide glasses and dense films.", "g_per_cm3": 5.7}, "thermal_conductivity": {"method": "Calculated by the harmonic theory of Allen and Feldman, in r²SCAN+rVV10 without spin, by our plane-wave PAW DFT code. That relaxed the cell's atoms again at its volume, to 0.003 eV/Å, and found its force constants by perturbation theory, at 500 eV and Γ. They were interpolated to 4×4×4 wavevectors, with the long-ranged forces of the Born charges. A mode's diffusivity sums its couplings to the others by the heat flux, and we gave that sum's delta function a Gaussian's standard deviation of 1.2 meV, which is four spacings of the lower half of the modes. The modes have Bose–Einstein statistics, and the structure is frozen at every temperature. Anharmonicity, the long free paths of sound waves, any electrons' heat and a film's interfaces are left out.", "known_error": "It usually reads low, and it failed its check on films. For about 55 bulk oxide glasses at room temperature, it gave a median 0.8 of the measured value, and 0.65 to 1.1 for eight in ten. About a quarter of those were measured as diffusivities, which we multiplied by our own heat capacities. For 19 oxide and nitride films the median was 0.8 too, but that range was 0.5 to 1.6, and it predicted the changes between one laboratory's films no better than assuming none. In–Zn and In–Ga–Zn oxides read 0.45 to 0.75, and no oxide of Hf or Zr could be checked. Other temperatures are nearly unchecked, and the cold values can be much lower still, as Si₃N₄'s was at 100 K.", "at_300_k_w_per_m_k": 0.716, "along_x_y_and_z_at_300_k_w_per_m_k": [0.739, 0.696, 0.713], "by_temperature_w_per_m_k": {"100 K": 0.404, "150 K": 0.532, "200 K": 0.616, "250 K": 0.675, "300 K": 0.716, "400 K": 0.769, "500 K": 0.799, "600 K": 0.817}}, "dielectric_response": {"method": "Perturbation theory in r²SCAN+rVV10 by our DFT code, on a shifted 2×2×2 mesh, with the ions' part from the harmonic modes at Γ. One soft mode can dominate that part in a cell.", "known_error": "These weren't themselves checked against measurements. In 356 oxide cells both constants were a median 2% above those of a method in VASP, whose static constant erred by about 25% against measured oxides. That one was 1.6 to 1.8 times too high for five of nine films with much La or Zr, and only 0.4 to 0.6 of the four highest measured constants, those of Nb₂O₅, SrTa₂O₆, LaLuO₃ and a bismuth borate.", "electronic_dielectric_constant": 3.73, "static_dielectric_constant": 13.6, "mean_born_charges_e": {"In": 3.37, "O": -1.98, "Si": 3.38, "Sn": 4.0}}, "run_times": ["r²SCAN+rVV10 relaxation, perturbation theory with a field and Allen–Feldman sums in our DFT code (96 atoms): 446 s on 16 vCPUs (AMD EPYC)."]}